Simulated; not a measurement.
{"formula": "Pd3Zn", "space_group": "Pm-3m", "property": "orbital make-up of the electronic states", "method": {"name": "r²SCAN, with Löwdin's projections of the states", "program": "our DFT code", "known_error": "In our tests on 61 crystals, our DFT code and VASP agreed within 0.05 eV on a centre and 1 point on a share nine times in ten, but another choice of orbitals often changes a share by 10 to 60% of itself, and typically moves a centre by 0.1 eV, or by 0.3 for an early metal's d and 0.7 for a metal's p."}, "notes": ["Our DFT code projects the states on free atoms' orbitals, made orthogonal by Löwdin's method, and our own script averages over energy, so counts and shares are approximate.", "A shell's centre is the mean energy of the middle 80% of its filled states, over all its element's atoms, and its marks are the means around their 10% and 90% points. Its count includes its share of the bonds, so a formally empty shell has one too.", "In our tests against measurement (in arXiv:1505.05245 and arXiv:2007.11150), r²SCAN put the d states of Zn and Cd 1.6 to 3.2 eV too high.", "Energies are from the Fermi level, and states are counted down to −12 eV, or −17 for Zn 3d. A shell may have gaps between its marks, so its centre is a mean and needn't be a level. Weight in a distant band can pull a mark far out, and the centre too.", "Densities of states are of both spins, and are converged to about 5%, except beside narrow peaks and in dips. Those at the Fermi level are averaged over about 0.1 eV, so beside a steep edge they take in its tail.", "The rest of the states lies in shells that aren't named, such as most elements' outer s, or in no orbital, as between the atoms. Most metals' empty p shells aren't projected on, so their neighbours' counts and shares take in part of that weight."], "structure": {"cell": {"a": 3.872}, "sites": [["Pd", "3c", 0, 0.5, 0.5], ["Zn", "1a", 0, 0, 0]], "relaxed_in": "r²SCAN", "starting_structure": "a calculated one from the Materials Project"}, "values": {"filled_shells": {"Pd 4d": {"electrons_per_atom": 9.4, "centre_eV": -2.64, "lower_mark_eV": -4.6, "upper_mark_eV": -0.8}, "Zn 3d": {"electrons_per_atom": 10.0, "centre_eV": -7.02, "lower_mark_eV": -7.2, "upper_mark_eV": -6.4}}, "states_at_the_fermi_level_per_eV_per_atom": 1.0, "mean_states_per_eV_per_atom_in_ranges_from_the_fermi_level": {"−1.5 to 0 eV": 1.37, "−0.3 to 0 eV": 1.07, "0 to 0.3 eV": 0.75, "0 to 1.5 eV": 0.33}, "shares_at_the_fermi_level_percent": {"Pd 4d": 83, "the rest": 16}, "states_at_the_fermi_level_per_eV_per_atom_of_its_element": {"Pd 4d": 1.11, "Zn 3d": 0.015}}, "ground_state": {"method": "r²SCAN", "program": "our DFT code", "energy_above_hull_meV_per_atom": 47, "magnetic_order": "none"}, "notes_on_the_results": {"notes": ["Within 1.5 eV of the Fermi level the density of states, per eV and atom and averaged over about 0.1 eV, is highest (2.73) at −1.40 eV. It stays above half of that from −1.88 to −0.83 eV, which reaches beyond those 1.5 eV. Within 1.5 eV of the Fermi level it is lowest (0.15) at the upper end of that range.", "The remaining notes are on the crystal's structure and ground state.", "Another structure of this formula, one from the Materials Project in space group I4/mmm, lies 23 meV per atom below the crystal."]}, "run_times": {"this_property": ["Our DFT code, r²SCAN single point with density of states (4 atoms, 9×9×9 k-mesh, 17×17×17 k-mesh for the density of states): 16 s on 4 vCPUs (Intel Xeon)."]}}